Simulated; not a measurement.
{"formula": "RuSeS", "space_group": "P2_13", "property": "electric field gradients and quadrupole couplings", "method": {"name": "r²SCAN", "program": "dft", "known_error": "In our tests on 74 crystals, 83 quadrupole couplings of various elements lay typically 10% from the measured ones, and within 25% four times in five, though small ones can be far off."}, "notes": ["The gradients are for atoms at rest. Vzz is the tensor's principal value of largest size. A coupling is the size of eQVzz/h, for the isotope's tabulated quadrupole moment Q (Stone, IAEA, INDC(NDS)-0833, 2021)."], "structure": {"cell": {"a": 5.804}, "sites": [["Ru", "4a", 0.008, 0.008, 0.008], ["Se", "4a", 0.3821, 0.3821, 0.3821], ["S", "4a", 0.6151, 0.6151, 0.6151]], "relaxed_in": "r²SCAN", "starting_structure": "a calculated one from the Materials Project"}, "values": {"sites": {"Ru": {"Vzz_1e21_V_per_m2": -4.98, "asymmetry": 0.0, "isotope": "101Ru", "quadrupole_coupling_size_MHz": 55.4, "highest_NQR_line_MHz": 16.6}, "Se": {"Vzz_1e21_V_per_m2": 33.8, "asymmetry": 0.0}, "S": {"Vzz_1e21_V_per_m2": 13.3, "asymmetry": 0.0, "Vzz_axis": "along ⟨111⟩ (towards a neighbouring Se)", "isotope": "33S", "quadrupole_coupling_size_MHz": 22.3, "highest_NQR_line_MHz": 11.1}}}, "ground_state": {"method": "r²SCAN", "program": "dft", "energy_above_hull_meV_per_atom": 18, "magnetic_order": "none"}, "notes_on_the_results": {"notes": ["Among the atoms of S, Vzz lies along 4 different directions.", "By Löwdin's projections, S's p orbital along the axis of Vzz holds 1.22 electrons, and the two across it 1.53 each on average. These counts move charge from anions to cations, so they compare only between sites with like neighbours, and to about 0.03 electron. In our tests such counts followed large changes of a gradient, but not always those of about 10%.", "The remaining notes are on the crystal's structure and ground state.", "At its size, the gap in r²SCAN is typically 20 to 40% too narrow, by our tests, and can be under half the real one."]}, "run_times": {"this_property": ["r²SCAN single point with electric field gradients (12 atoms, 250 k-points): 13 s on 4 vCPUs (AMD EPYC).", "r²SCAN single point (12 atoms, 250 k-points): 19 s on 4 vCPUs (AMD EPYC).", "Together these used 2.1 vCPU-minutes."]}}